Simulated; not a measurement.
{"formula": "Cs2Cu2Si8O19", "space_group": "P2_1/m", "property": "phonon spectrum", "method": {"name": "harmonic phonons by finite displacements in r²SCAN", "program": "Our DFT code for the forces and phonopy 4.13 for the interpolation, with our own scripts for the force constants and sums", "known_error": "In our tests of r²SCAN, 11 of 136 crystals with a measured structure had an imaginary mode, and in 7 crystals whose lowest mode was at 20i to 73i cm⁻¹, VASP's lay within 9 cm⁻¹ of it."}, "notes": ["The force constants are from frozen waves at 8 distinct wavevectors, on a superlattice that is at least 17 Å across.", "The LO–TO splitting is from Born charges and ε∞ found by perturbation theory in our DFT code with PBEsol+U, on the crystal as relaxed in PBEsol+U, with a U of 7 eV on Cu, so the longitudinal modes and the highest frequency are less sure than the rest.", "The optical frequencies at Γ are without the shift of the longitudinal modes.", "The zone's boundary is listed only where a wave doubles the cell.", "The dispersion's lines are in the reciprocal axes of the conventional cell, and run from Γ up to the wave that doubles the primitive cell. A point with * is interpolated, which is least sure for the lowest branches, and can make a real mode imaginary. At ζ = 0 the longitudinal modes have their shift for that direction. Only the lowest and the highest modes are listed, and … stands for the rest.", "A negative frequency is an imaginary one.", "Wavevectors q are in the reciprocal axes of the conventional cell.", "The remaining notes are on the crystal's structure and ground state.", "r²SCAN can choose the wrong magnetic order, or give one to a crystal that really has none."], "caution": "Some of these results are doubtful; see the notes after them.", "values": {"has_imaginary_modes": true, "most_imaginary_frequency_cm-1": -20, "most_imaginary_at": "q = (1/2, 0, 1/2)", "highest_frequency_cm-1": 1241, "optical_frequencies_at_gamma_cm-1": [-17, 32, 37, 40, 42, 46, 51, 52, 57, 58, 61, 64, 64, 66, 68, 73, 73, 76, 79, 82, 88, 94, 105, 110, 112, 112, 114, 115, 138, 143, 145, 153, 161, 166, 170, 171, 174, 176, 180, 187, 187, 189, 191, 192, 194, 202, 203, 210, 212, 217, 219, 227, 227, 228, 234, 243, 244, 250, 255, 256, 269, 270, 287, 290, 293, 294, 295, 299, 300, 302, 321, 326, 331, 332, 332, 337, 341, 344, 354, 361, 364, 364, 365, 367, 372, 380, 384, 384, 384, 386, 393, 402, 404, 406, 408, 410, 426, 427, 427, 439, 440, 447, 451, 452, 456, 462, 471, 476, 492, 493, 496, 516, 519, 527, 538, 546, 547, 555, 567, 571, 571, 579, 631, 635, 643, 655, 656, 680, 701, 702, 706, 708, 719, 753, 760, 761, 776, 776, 780, 783, 784, 789, 794, 807, 820, 935, 961, 962, 963, 977, 981, 983, 986, 988, 1004, 1004, 1006, 1026, 1033, 1036, 1046, 1048, 1048, 1051, 1055, 1056, 1063, 1067, 1098, 1109, 1112, 1113, 1113, 1132, 1135, 1137, 1141, 1152, 1161, 1179, 1183, 1206, 1230], "highest_longitudinal_frequency_at_gamma_cm-1": 1241, "frequencies_at_zone_boundary_cm-1": {"q = (1/2, 0, 1/2)": [-20, 31, 35, 39, 43, 45, 46, 48, 50, 51, 60, 61, 61, 66, 67, 67, 71, 75, 76, 83, 85, 87, 89, 91, 93, 101, 109, 117, 119, 136, 140, 143, 147, 147, 150, 150, 158, 163, 164, 166, 176, 177, 177, 181, 187, 192, 193, 198, 198, 201, 209, 214, 218, 221, 222, 224, 233, 237, 240, 244, 255, 264, 264, 267, 269, 272, 284, 285, 287, 294, 296, 297, 306, 308, 312, 322, 328, 330, 335, 342, 351, 356, 358, 361, 362, 364, 370, 372, 376, 378, 380, 389, 391, 400, 405, 410, 411, 414, 417, 423, 425, 433, 441, 444, 455, 455, 457, 464, 468, 469, 488, 490, 497, 508, 523, 526, 527, 531, 544, 546, 557, 558, 565, 570, 596, 628, 630, 653, 656, 658, 671, 686, 701, 703, 714, 743, 746, 761, 763, 765, 773, 780, 782, 784, 796, 798, 813, 818, 936, 962, 963, 964, 978, 983, 988, 993, 1001, 1004, 1006, 1007, 1027, 1033, 1044, 1047, 1049, 1051, 1052, 1058, 1070, 1072, 1072, 1099, 1109, 1113, 1114, 1125, 1130, 1131, 1134, 1154, 1154, 1164, 1173, 1183, 1207, 1236], "q = (1/2, 0, 0)": [-19, 32, 36, 36, 43, 46, 48, 48, 53, 58, 59, 62, 63, 64, 65, 69, 70, 78, 81, 83, 87, 92, 93, 93, 98, 98, 107, 117, 124, 127, 128, 140, 141, 146, 147, 150, 160, 161, 165, 166, 168, 174, 175, 180, 183, 195, 195, 195, 197, 208, 211, 216, 218, 223, 228, 230, 231, 240, 241, 243, 252, 252, 263, 264, 271, 283, 285, 285, 287, 289, 301, 302, 307, 307, 316, 321, 331, 332, 337, 341, 344, 350, 356, 364, 365, 365, 368, 368, 375, 383, 385, 387, 392, 402, 402, 405, 408, 409, 424, 425, 425, 426, 441, 444, 451, 453, 458, 460, 466, 474, 494, 500, 503, 507, 516, 525, 528, 536, 539, 546, 548, 550, 581, 584, 586, 626, 637, 653, 654, 661, 670, 684, 699, 706, 716, 744, 745, 760, 763, 766, 771, 780, 782, 785, 794, 798, 809, 822, 936, 960, 962, 964, 977, 983, 986, 988, 1003, 1005, 1006, 1023, 1034, 1036, 1040, 1044, 1048, 1049, 1051, 1053, 1057, 1073, 1084, 1099, 1106, 1113, 1113, 1121, 1128, 1131, 1132, 1153, 1161, 1165, 1174, 1183, 1207, 1236], "q = (0, 0, 1/2)": [-16, 26, 31, 34, 37, 38, 41, 47, 48, 51, 56, 58, 59, 61, 63, 65, 66, 66, 67, 75, 76, 83, 92, 94, 95, 99, 106, 107, 108, 115, 130, 135, 141, 147, 153, 154, 155, 160, 167, 168, 172, 175, 176, 186, 194, 199, 200, 202, 206, 207, 214, 215, 218, 224, 226, 229, 232, 233, 239, 243, 246, 247, 265, 269, 276, 279, 280, 293, 295, 300, 302, 302, 311, 316, 320, 323, 332, 341, 342, 343, 346, 353, 360, 363, 364, 368, 368, 370, 376, 381, 382, 382, 390, 394, 401, 404, 406, 409, 417, 427, 427, 427, 440, 447, 448, 451, 455, 459, 466, 473, 480, 493, 494, 495, 516, 518, 526, 538, 546, 547, 552, 563, 572, 574, 582, 635, 635, 638, 654, 665, 672, 703, 704, 705, 707, 723, 752, 760, 762, 776, 777, 781, 783, 784, 790, 795, 813, 818, 936, 962, 963, 969, 977, 981, 984, 985, 988, 1004, 1006, 1007, 1028, 1033, 1045, 1048, 1049, 1050, 1052, 1055, 1064, 1065, 1098, 1102, 1104, 1109, 1112, 1131, 1133, 1135, 1140, 1153, 1158, 1167, 1178, 1183, 1207, 1237], "q = (0, 1/2, 0)": [26, 26, 36, 36, 37, 37, 44, 44, 50, 50, 55, 55, 61, 61, 62, 62, 68, 68, 70, 70, 79, 79, 83, 83, 91, 91, 101, 101, 112, 112, 118, 118, 121, 121, 142, 142, 166, 166, 176, 176, 176, 176, 179, 179, 184, 184, 200, 200, 206, 206, 214, 214, 223, 223, 234, 234, 246, 246, 249, 249, 258, 258, 268, 268, 281, 281, 290, 290, 296, 296, 303, 303, 309, 309, 320, 320, 331, 331, 335, 335, 352, 352, 361, 361, 364, 364, 372, 372, 381, 381, 386, 386, 398, 398, 406, 406, 414, 414, 420, 420, 428, 428, 431, 431, 437, 437, 467, 467, 473, 473, 480, 480, 500, 500, 519, 519, 537, 537, 546, 546, 549, 549, 572, 572, 617, 617, 637, 637, 658, 658, 693, 693, 716, 716, 732, 732, 742, 742, 769, 769, 774, 774, 778, 778, 790, 790, 802, 802, 947, 947, 966, 966, 976, 976, 992, 992, 1001, 1001, 1016, 1016, 1016, 1016, 1044, 1044, 1045, 1045, 1058, 1058, 1075, 1075, 1087, 1087, 1099, 1099, 1127, 1127, 1133, 1133, 1147, 1147, 1169, 1169, 1187, 1187, 1219, 1219], "q = (0, 1/2, 1/2)": [32, 32, 37, 37, 43, 43, 46, 46, 52, 52, 56, 56, 60, 60, 65, 65, 69, 69, 73, 73, 76, 76, 87, 87, 97, 97, 98, 98, 104, 104, 112, 112, 130, 130, 146, 146, 159, 159, 164, 164, 170, 170, 175, 175, 184, 184, 196, 196, 212, 212, 218, 218, 229, 229, 243, 243, 244, 244, 257, 257, 259, 259, 267, 267, 270, 270, 286, 286, 295, 295, 302, 302, 313, 313, 321, 321, 330, 330, 332, 332, 353, 353, 359, 359, 366, 366, 378, 378, 381, 381, 385, 385, 397, 397, 406, 406, 414, 414, 420, 420, 429, 429, 433, 433, 435, 435, 467, 467, 474, 474, 477, 477, 502, 502, 519, 519, 538, 538, 546, 546, 547, 547, 572, 572, 616, 616, 638, 638, 659, 659, 692, 692, 716, 716, 733, 733, 741, 741, 769, 769, 774, 774, 778, 778, 789, 789, 803, 803, 949, 949, 966, 966, 976, 976, 992, 992, 1001, 1001, 1016, 1016, 1018, 1018, 1044, 1044, 1048, 1048, 1058, 1058, 1074, 1074, 1084, 1084, 1098, 1098, 1128, 1128, 1133, 1133, 1154, 1154, 1162, 1162, 1186, 1186, 1221, 1221], "q = (1/2, 1/2, 0)": [33, 33, 44, 44, 46, 46, 52, 52, 58, 58, 60, 60, 63, 63, 66, 66, 68, 68, 79, 79, 89, 89, 94, 94, 95, 95, 105, 105, 112, 112, 127, 127, 140, 140, 147, 147, 152, 152, 167, 167, 171, 171, 179, 179, 183, 183, 192, 192, 194, 194, 211, 211, 222, 222, 236, 236, 244, 244, 248, 248, 257, 257, 265, 265, 283, 283, 285, 285, 298, 298, 303, 303, 310, 310, 322, 322, 326, 326, 336, 336, 344, 344, 358, 358, 365, 365, 381, 381, 382, 382, 393, 393, 395, 395, 402, 402, 414, 414, 415, 415, 422, 422, 432, 432, 439, 439, 469, 469, 471, 471, 497, 497, 502, 502, 526, 526, 538, 538, 544, 544, 547, 547, 571, 571, 610, 610, 648, 648, 656, 656, 685, 685, 718, 718, 730, 730, 738, 738, 769, 769, 774, 774, 783, 783, 791, 791, 803, 803, 947, 947, 968, 968, 979, 979, 991, 991, 1000, 1000, 1013, 1013, 1018, 1018, 1044, 1044, 1048, 1048, 1057, 1057, 1075, 1075, 1088, 1088, 1105, 1105, 1117, 1117, 1131, 1131, 1147, 1147, 1170, 1170, 1185, 1185, 1220, 1220], "q = (1/2, 1/2, 1/2)": [34, 34, 42, 42, 46, 46, 50, 50, 55, 55, 60, 60, 62, 62, 68, 68, 73, 73, 74, 74, 85, 85, 89, 89, 94, 94, 111, 111, 118, 118, 124, 124, 132, 132, 149, 149, 159, 159, 166, 166, 172, 172, 178, 178, 180, 180, 202, 202, 205, 205, 209, 209, 220, 220, 228, 228, 239, 239, 249, 249, 256, 256, 268, 268, 284, 284, 288, 288, 291, 291, 302, 302, 310, 310, 318, 318, 323, 323, 340, 340, 348, 348, 353, 353, 370, 370, 378, 378, 386, 386, 393, 393, 396, 396, 402, 402, 409, 409, 420, 420, 422, 422, 432, 432, 439, 439, 469, 469, 472, 472, 494, 494, 502, 502, 526, 526, 536, 536, 545, 545, 550, 550, 570, 570, 609, 609, 648, 648, 656, 656, 685, 685, 719, 719, 729, 729, 738, 738, 769, 769, 774, 774, 784, 784, 793, 793, 801, 801, 949, 949, 968, 968, 978, 978, 992, 992, 1000, 1000, 1014, 1014, 1020, 1020, 1046, 1046, 1048, 1048, 1056, 1056, 1075, 1075, 1084, 1084, 1105, 1105, 1116, 1116, 1133, 1133, 1156, 1156, 1161, 1161, 1184, 1184, 1221, 1221]}, "dispersion_cm-1": {"(ζ, 0, 0)": {"ζ = 0": [-17, 0, 0, 0, 32, 38, 40, 43, 46, 51, 55, 57, 58, 61, 64, 64, 66, "…", 1161, 1179, 1183, 1206, 1235], "ζ = 1/4*": [-18, 27, 27, 33, 37, 41, 44, 48, 49, 52, 57, 60, 61, 65, 65, "…", 1163, 1176, 1183, 1207, 1236], "ζ = 1/2": [-19, 32, 36, 36, 43, 46, 48, 48, 53, 58, 59, 62, 63, 64, 65, 69, "…", 1165, 1174, 1183, 1207, 1236]}, "(0, ζ, 0)": {"ζ = 0": [-17, 0, 0, 0, 32, 37, 41, 42, 46, 51, 52, 57, 58, 62, 64, 66, 68, "…", 1177, 1179, 1183, 1208, 1230], "ζ = 1/4*": [13, 24, 28, 31, 40, 40, 41, 46, 47, 49, 54, 55, 62, 62, 65, 66, "…", 1173, 1184, 1185, 1211, 1227], "ζ = 1/2": [26, 26, 36, 36, 37, 37, 44, 44, 50, 50, 55, 55, 61, 61, 62, 62, 68, 68, 70, 70, 79, 79, 83, 83, 91, 91, 101, 101, 112, 112, "…", 1133, 1133, 1147, 1147, 1169, 1169, 1187, 1187, 1219, 1219]}, "(0, 0, ζ)": {"ζ = 0": [-16, 0, 0, 0, 32, 38, 40, 43, 46, 51, 52, 57, 58, 61, 64, 64, 66, "…", 1163, 1179, 1183, 1206, 1237], "ζ = 1/4*": [-16, 15, 22, 32, 36, 37, 42, 44, 47, 49, 51, 56, 58, 60, 63, "…", 1165, 1178, 1183, 1207, 1237], "ζ = 11/24*": [-16, 25, 31, 34, 37, 38, 41, 47, 48, 51, 56, 58, 59, 60, 63, "…", 1166, 1178, 1183, 1207, 1237], "ζ = 1/2": [-16, 25, 31, 34, 37, 38, 41, 47, 48, 51, 56, 58, 59, 61, 63, "…", 1167, 1178, 1183, 1207, 1237]}}, "density_of_states": {"bin_width_cm-1": 100, "percent_of_modes": [14, 12, 12, 13, 10, 6, 4, 8, 1, 5, 8, 6, 1], "percent_imaginary": 0.1}, "mean_frequency_cm-1": null, "zero_point_energy_meV_per_atom": null, "vibrational_entropy_J_per_K_mol_atoms": null, "isochoric_heat_capacity_J_per_K_mol_atoms": null}, "structure": {"cell": {"a": 9.97, "b": 8.514, "c": 11.724, "beta": 94.79}, "sites": [["Cs", "2e", 0.0102, 0.25, 0.5469], ["Cs", "2e", 0.403, 0.25, 0.0211], ["Cu", "4f", 0.3498, 0.0072, 0.5156], ["Si", "4f", 0.0569, 0.0654, 0.8852], ["Si", "4f", 0.171, 0.0693, 0.2808], ["Si", "4f", 0.2971, 0.5639, 0.767], ["Si", "4f", 0.4364, 0.5662, 0.2642], ["O", "2a", 0, 0, 0], ["O", "2e", 0.0914, 0.25, 0.9019], ["O", "2e", 0.1257, 0.25, 0.2516], ["O", "2e", 0.5989, 0.25, 0.7569], ["O", "2e", 0.6698, 0.25, 0.2211], ["O", "4f", 0.051, 0.5427, 0.223], ["O", "4f", 0.1967, 0.522, 0.8661], ["O", "4f", 0.194, 0.0298, 0.4128], ["O", "4f", 0.2438, 0.5052, 0.6433], ["O", "4f", 0.3061, 0.0349, 0.2131], ["O", "4f", 0.4408, 0.0215, 0.8137], ["O", "4f", 0.4754, 0.5217, 0.3962]], "relaxed_in": "r²SCAN", "starting_structure": "a calculated one from the Materials Project"}, "ground_state": {"method": "r²SCAN", "program": "our DFT code", "energy_above_hull_meV_per_atom": 0, "magnetic_order": "antiferromagnetic"}, "notes_on_the_results": {"notes": ["There are imaginary modes at 4 of the 8 wavevectors that were calculated. The lowest calculated mode is 20i cm⁻¹ at q = (1/2, 0, 1/2). It has 83% of its kinetic energy on O and 12% on Si. O moves furthest. So the crystal would probably distort at 0 K, unless zero-point motion prevents it. Heat can make such a structure stable, which harmonic phonons can't show.", "The sums over the modes don't count as values, since they need every mode to be real. With every imaginary mode, which is 0.1% of all, taken as a real one of the same size, the sums over the zone give a mean frequency of 491 cm⁻¹, a zero-point energy of 91.3 meV per atom, and at 298 K an entropy of 18.5 and a heat capacity of 16.1 J/(K·mol of atoms). The lowest gap in the spectrum runs from 822 to 935 cm⁻¹.", "The forces are those of its calculated antiferromagnetic order at 0 K.", "The remaining notes are on the crystal's structure and ground state.", "Without a U, the gap in r²SCAN of a compound with moments on an open d shell can be several times too narrow."]}, "run_times": {"this_property": ["Our DFT code, r²SCAN single point, 444 runs (spin-polarised): from 66 s (62 atoms, 32 k-points) to 13 min (124 atoms, 16 k-points) on 16 vCPUs (Intel Xeon), summing to 29 h.", "Our DFT code, PBEsol+U single point, 3 runs (62 atoms, spin-polarised): from 32 s (12 k-points) to 99 s (48 k-points) on 16 vCPUs (Intel Xeon), summing to 2.8 min.", "Our DFT code, PBEsol+U search for the lowest filling of the orbitals (62 atoms, 4 k-points, spin-polarised, light settings): 2.3 min on 4 vCPUs (Intel Xeon).", "Our DFT code, PBEsol+U relaxation (62 atoms, 12 k-points, spin-polarised, 7 steps): 76 s on 16 vCPUs (Intel Xeon).", "Our DFT code, PBEsol+U single point with band energies, 2 runs (62 atoms, 48 k-points, spin-polarised): 2.5 min (bands at 27 k-points) and 3.4 min (bands at 50 k-points) on 16 vCPUs (Intel Xeon).", "Our DFT code, PBEsol+U DFPT permittivity and Born charges with their ground state (62 atoms, 18 k-points, further k-points of its own for the field's response, spin-polarised): 6.3 min on 16 vCPUs (Intel Xeon).", "phonopy, phonon spectrum and thermal properties from given force constants (62 atoms): 25 s on 4 vCPUs (AMD EPYC).", "phonopy, phonon density of states from given force constants (62 atoms): 6 s on 4 vCPUs (AMD EPYC).", "phonopy, phonon dispersion from given force constants (62 atoms): 3 s on 4 vCPUs (AMD EPYC).", "Together these used 474 vCPU-hours."]}}